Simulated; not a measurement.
{"formula": "Ta8CN7", "space_group": "Fm-3m", "property": "Raman spectrum", "method": {"name": "harmonic modes at Γ, from force constants by perturbation theory in r²SCAN", "program": "The DFT code, with our own scripts for the modes and their symmetries", "known_error": "In our tests on 8 metals, half of 23 measured Raman lines were met within 2.1%, but three were 13 to 15% off; none of those crystals had an imaginary mode at Γ."}, "notes": ["The lines' areas aren't calculated.", "The k-points can move a metal's low modes far: in our tests a denser mesh raised one by half in one metal, and made a large imaginary one real in another.", "The values leave out spin–orbit coupling."], "caution": "Some of these results are doubtful; see the notes after them.", "structure": {"cell": {"a": 8.817}, "sites": [["Ta", "8c", 0.25, 0.25, 0.25], ["Ta", "24e", 0.2426, 0, 0], ["C", "4a", 0, 0, 0], ["N", "4b", 0.5, 0.5, 0.5], ["N", "24d", 0, 0.25, 0.25]], "relaxed_in": "r²SCAN", "starting_structure": "an ordered model of a disordered alloy, made by putting other elements into a structure from the Materials Project or the Crystallography Open Database and relaxing it with the learned potential PET-OMat"}, "values": {"lines_allowed_by_symmetry": 4, "strongest_line_cm-1": null, "strongest_line_percent_of_area": null, "strongest_line_efficiency_1e-9_per_cm_per_sr": null, "total_efficiency_1e-9_per_cm_per_sr": null, "lines": [{"frequency_cm-1": 66, "symmetry": "T2g", "kinetic_energy_and_motion": "Ta 100%"}, {"frequency_cm-1": 101, "symmetry": "T2g", "kinetic_energy_and_motion": "Ta 100%"}, {"frequency_cm-1": 106, "symmetry": "Eg", "kinetic_energy_and_motion": "Ta 100%"}, {"frequency_cm-1": 179, "symmetry": "A1g", "kinetic_energy_and_motion": "Ta 100%"}], "optical_modes_by_where_symmetry_allows_them": {"Raman": "A1g + Eg + 2T2g", "infrared": "7T1u", "neither Raman nor infrared": "A2u + Eu + T1g + 3T2u"}}, "ground_state": {"method": "r²SCAN", "program": "dft", "energy_above_hull_meV_per_atom": 325, "magnetic_order": "none"}, "notes_on_the_results": {"notes": ["In r²SCAN the crystal has no gap, so any laser would be in resonance.", "An imaginary frequency means that in r²SCAN the crystal would distort along that vibration. Moving the atoms along the vibration at 224i cm⁻¹ would lower the space group to I4mm, R3m or Imm2, or further, depending on how its components are combined.", "An imaginary mode, T1u at 224i cm⁻¹, isn't Raman-active, and so isn't among the lines.", "Its harmonic spectrum, by frozen waves, has a mode of 224i cm⁻¹ at Γ, so the crystal may distort at 0 K, and all of this is for the undistorted structure."]}, "run_times": {"this_property": ["r²SCAN DFPT Γ-point phonons with their ground state (16 atoms, 8×8×8 k-mesh): 12 min on 16 vCPUs (AMD EPYC)."]}}